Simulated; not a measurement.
{"material": "amorphous SiO₂/largely crystalline HfO₂ with an oxide layer of 75% Y and 25% Ta", "family": "dipole layers between amorphous silica and largely crystalline hafnia", "design": {"dopant": "Y", "codopant": "Ta", "share": 25}, "added_cations_1e14_per_cm2": {"Ta": 1.81, "Y": 5.44}, "method": "Learned potentials made this structure. NEP89 quenched the two films, and PET-MAD relaxed them, and then, with every mass set to 25 u, melted the middle of the stack at 5000 K, held it at 3200 K for 4.5 ps, cooled it to 1400 K in 9 ps and then to 100 K, and relaxed it. r²SCAN at 500 eV (PAW, Γ point, dipole correction) then relaxed it for up to 12 steps, towards 0.12 eV/Å. Atoms tagged 0 stayed where the potentials put them, and those tagged 2 moved as one body. The undoped stacks' and crystalline oxides' values were calculated beforehand in the DFT code, with the same PAW files. A threshold shift is the vacuum step of a blank, which is the same stack with a layer of HfO₂, less this stack's.", "check_against_measurements": "This method missed its check: for six elements, differences between mean shifts were 0.32 V off, where 0.25 was allowed and predicting no change gives 0.44. That supports a large change's direction, and not its size. The other quantities are unchecked. Measured with Y alone, in other stacks: −0.14 V for 0.1 nm of its oxide, and −0.22 V for 0.7 nm (Zheng et al., IEEE Transactions on Electron Devices, 2022).", "limits": "There is no silicon channel, gate metal or fixed charge, and the layer was put at the interface by hand. The potentials have no explicit long-range electrostatics. PET-MAD's energies favour large dipoles more than r²SCAN's do, so it probably exaggerates differences between layers. The slab's free faces can set its gap. The melt's height is fixed by an assumed volume for each oxide, which the added thickness mostly repeats.", "note": "This is one small glass. Its step scatters from glass to glass by 0.6 to 1.2 V, depending on the layer, so only the mean of many is a prediction. A state's shares are as the DFT code divides it among the atoms, and another division would give other shares.", "zero_of_the_shifts": "The blank only adds HfO₂ to HfO₂, which should shift nothing, yet its vacuum step lies 0.26 ± 0.05 V from that of the stack with no layer, for an unknown cause. So the zero of these shifts is unsure by about that much, and those from the blank were mostly more negative than the measured ones. This layer's mean shift is negative from the blank and positive from the stack with no layer, so the calculation doesn't show which way it moves a threshold.", "threshold_shift_of_all_cells_V": {"mean": -0.205, "standard_error": 0.072, "cells": 128, "mean_from_the_stack_with_no_layer": 0.06}, "r2SCAN": {"vacuum_step_hafnia_less_silica_eV": -2.112, "slab_gap_eV": 3.448, "highest_filled_state_shares": {"O": 0.94, "Si": 0.03, "Hf": 0.0, "Y": 0.02, "Ta": 0.0}, "lowest_empty_state_shares": {"O": 0.36, "Si": 0.0, "Hf": 0.13, "Y": 0.0, "Ta": 0.5}, "threshold_shift_V": 0.335, "largest_force_left_eV_per_angstrom": 0.114, "dopants": {"Ta": {"effective_coordination_number": 4.92, "oxygen_bond_angstrom": 1.93, "share_of_its_oxygens_on_Si": 0.11, "share_of_its_oxygens_on_Hf": 0.78}, "Y": {"effective_coordination_number": 5.49, "oxygen_bond_angstrom": 2.266, "share_of_its_oxygens_on_Si": 0.53, "share_of_its_oxygens_on_Hf": 0.57}}, "Si_O_Si_bridges": 39, "oxygens_on_one_Si": 18, "O_O_bonds": 0}, "structure_from_the_learned_potentials": {"cell_angstrom": [10.5, 10.5, 30.0], "elements": "O O Si O Si Si Si O O O O Si O O O O O O O Si O Si O Si O Si Si O O Si O Si O O O O O Si O O Si O Si Si O O Si O O O O Si Si O O O Si O Si O O O O O O O O Si O Si Si O O O O O Hf O O Hf Hf Hf O O Hf O O O O O Hf O O Hf Hf Hf Hf O O O O O Hf O Hf O O O Hf O O O O O O O Hf Hf Hf Hf Hf O Hf Hf O O O O O O Hf O O Hf O O O Hf O O Hf O O O Y O O O O Y O Y O O Y Ta O O Ta O O O Y O Y O", "tags": "1010111001001001011010101001001001000011101110100000010011100111011000101121211111112112222112121211112112212112222211111121211111112111122111111111111111111111111111", "positions_angstrom": [[3.281, 2.795, 12.526], [4.858, 1.587, 7.819], [5.013, 7.107, 9.756], [4.294, 5.002, 6.897], [0.602, 5.737, 13.762], [2.019, 2.867, 13.577], [0.16, 8.04, 11.784], [9.667, 4.363, 6.302], [8.791, 8.791, 8.445], [1.466, 4.406, 13.59], [9.619, 6.216, 7.965], [8.195, 3.984, 6.923], [4.325, 10.298, 12.199], [8.882, 0.385, 5.35], [7.023, 5.058, 6.566], [8.601, 4.96, 11.004], [2.601, 3.229, 6.086], [2.931, 2.437, 14.948], [8.345, 2.448, 10.63], [2.325, 1.642, 6.187], [9.343, 8.528, 12.511], [7.65, 1.052, 6.196], [0.943, 1.745, 13.298], [9.894, 7.629, 8.702], [5.023, 5.418, 14.298], [5.708, 5.776, 7.154], [1.197, 8.036, 6.426], [6.024, 7.998, 14.384], [0.794, 8.129, 8.023], [0.125, 5.529, 6.871], [5.286, 8.742, 10.223], [8.999, 10.402, 8.451], [2.305, 1.253, 7.79], [0.681, 6.292, 15.349], [0.942, 1.291, 5.444], [7.701, 0.554, 7.748], [5.988, 5.991, 8.742], [3.509, 1.893, 8.696], [3.793, 0.856, 9.95], [1.114, 6.927, 12.762], [8.34, 5.002, 12.607], [0.524, 9.231, 5.573], [4.901, 10.294, 10.648], [6.3, 9.333, 15.27], [5.645, 4.046, 18.387], [8.339, 3.732, 8.519], [2.094, 6.233, 16.295], [3.242, 3.494, 8.706], [4.696, 9.592, 7.262], [5.389, 7.23, 6.493], [7.774, 2.646, 6.144], [4.857, 0.524, 6.561], [4.173, 8.086, 7.17], [6.24, 3.895, 10.497], [3.883, 7.493, 8.664], [3.593, 0.827, 5.578], [7.781, 3.842, 10.074], [8.025, 0.769, 12.508], [6.339, 6.372, 14.324], [1.544, 5.079, 7.531], [6.196, 0.616, 5.663], [9.538, 5.64, 13.497], [1.224, 9.276, 12.049], [10.341, 7.48, 10.284], [0.556, 6.672, 5.805], [8.992, 0.168, 10.06], [4.567, 6.294, 11.04], [10.387, 0.167, 5.93], [2.803, 8.039, 6.31], [2.924, 4.26, 7.301], [7.831, 0.974, 10.918], [10.269, 0.291, 7.541], [5.135, 2.788, 21.355], [8.543, 0.957, 21.797], [6.172, 4.52, 22.826], [2.719, 10.08, 17.958], [1.897, 6.266, 23.803], [5.15, 6.257, 21.259], [3.004, 1.162, 20.187], [1.631, 6.363, 19.944], [9.687, 10.221, 16.269], [6.995, 2.696, 17.954], [2.126, 2.514, 17.914], [8.641, 7.912, 21.814], [9.582, 1.018, 23.58], [6.926, 2.884, 15.999], [5.002, 6.217, 17.186], [6.17, 1.02, 22.833], [8.368, 2.768, 23.927], [3.226, 8.018, 23.764], [7.06, 6.272, 22.208], [9.024, 0.944, 14.916], [9.119, 1.578, 17.632], [1.897, 9.764, 23.806], [4.147, 8.014, 21.866], [7.06, 2.769, 22.208], [1.951, 3.029, 19.994], [8.366, 6.262, 23.923], [7.738, 6.149, 20.264], [6.913, 0.728, 18.514], [7.756, 9.536, 20.214], [0.315, 0.549, 19.942], [9.584, 4.518, 23.568], [6.054, 0.245, 14.512], [4.292, 1.186, 13.611], [3.222, 1.016, 23.754], [0.145, 2.76, 22.864], [6.32, 0.593, 10.524], [7.06, 9.77, 22.211], [8.543, 4.429, 21.865], [2.647, 6.342, 21.907], [8.365, 9.764, 23.933], [0.144, 6.266, 22.867], [0.144, 9.764, 22.876], [6.169, 8.02, 22.834], [0.857, 4.513, 24.64], [4.148, 4.548, 21.894], [4.161, 1.043, 21.922], [7.435, 2.016, 14.214], [9.244, 4.507, 19.954], [6.392, 6.002, 18.561], [10.123, 6.17, 19.037], [9.582, 8.018, 23.576], [9.136, 7.854, 19.764], [3.224, 4.52, 23.752], [3.12, 8.028, 19.947], [7.923, 2.708, 20.04], [2.634, 9.74, 21.91], [9.227, 9.509, 18.278], [0.582, 8.207, 20.211], [6.982, 9.246, 18.082], [5.103, 9.798, 21.373], [0.856, 1.018, 24.65], [8.84, 0.772, 19.693], [0.88, 0.982, 16.395], [8.164, 3.559, 13.28], [2.91, 7.497, 15.674], [1.896, 2.765, 23.801], [0.856, 8.012, 24.648], [5.741, 7.964, 19.017], [1.936, 9.898, 19.951], [3.123, 4.623, 19.962], [10.234, 3.945, 16.221], [2.655, 2.866, 21.95], [2.228, 8.754, 13.996], [0.327, 9.317, 14.94], [2.663, 4.776, 16.224], [1.936, 6.661, 17.882], [5.638, 2.592, 13.466], [4.969, 4.457, 12.09], [7.364, 5.988, 15.5], [10.051, 0.069, 13.041], [4.57, 1.84, 16.969], [7.966, 7.313, 17.971], [4.678, 4.189, 16.184], [2.98, 1.031, 16.664], [7.004, 5.926, 12.862], [0.003, 3.088, 19.108], [0.235, 2.575, 17.27], [7.776, 9.318, 16.03], [0.704, 4.665, 20.724], [8.146, 4.55, 18.12], [3.891, 8.035, 17.742], [5.434, 9.287, 16.676], [9.135, 5.845, 16.579], [3.297, 10.433, 15.052]]}, "structure_after_r2SCAN": {"cell_angstrom": [10.5, 10.5, 30.0], "elements": "O O Si O Si Si Si O O O O Si O O O O O O O Si O Si O Si O Si Si O O Si O Si O O O O O Si O O Si O Si Si O O Si O O O O Si Si O O O Si O Si O O O O O O O O Si O Si Si O O O O O Hf O O Hf Hf Hf O O Hf O O O O O Hf O O Hf Hf Hf Hf O O O O O Hf O Hf O O O Hf O O O O O O O Hf Hf Hf Hf Hf O Hf Hf O O O O O O Hf O O Hf O O O Hf O O Hf O O O Y O O O O Y O Y O O Y Ta O O Ta O O O Y O Y O", "tags": "1010111001001001011010101001001001000011101110100000010011100111011000101121211111112112222112121211112112212112222211111121211111112111122111111111111111111111111111", "positions_angstrom": [[3.45, 2.782, 12.293], [4.858, 1.587, 7.819], [5.045, 7.111, 9.721], [4.294, 5.002, 6.897], [0.784, 5.746, 13.58], [2.181, 2.87, 13.332], [0.263, 8.023, 11.675], [9.667, 4.363, 6.302], [8.791, 8.791, 8.445], [1.634, 4.416, 13.333], [9.619, 6.216, 7.965], [8.195, 3.984, 6.923], [4.31, 10.206, 12.13], [8.882, 0.385, 5.35], [7.023, 5.058, 6.566], [8.744, 4.937, 10.917], [2.601, 3.229, 6.086], [3.094, 2.422, 14.693], [8.339, 2.432, 10.607], [2.325, 1.642, 6.187], [9.485, 8.531, 12.452], [7.65, 1.052, 6.196], [1.11, 1.76, 13.028], [9.894, 7.629, 8.702], [5.137, 5.439, 14.118], [5.708, 5.776, 7.154], [1.197, 8.036, 6.426], [6.196, 8.0, 14.135], [0.794, 8.129, 8.023], [0.125, 5.529, 6.871], [5.362, 8.742, 10.142], [8.999, 10.402, 8.451], [2.305, 1.253, 7.79], [0.892, 6.298, 15.152], [0.942, 1.291, 5.444], [7.701, 0.554, 7.748], [5.988, 5.991, 8.742], [3.509, 1.893, 8.696], [3.792, 0.833, 9.932], [1.262, 6.927, 12.572], [8.505, 5.004, 12.513], [0.524, 9.231, 5.573], [4.908, 10.259, 10.577], [6.531, 9.336, 14.994], [5.925, 4.045, 18.163], [8.339, 3.732, 8.519], [2.355, 6.26, 15.995], [3.242, 3.494, 8.706], [4.696, 9.592, 7.262], [5.389, 7.23, 6.493], [7.774, 2.646, 6.144], [4.857, 0.524, 6.561], [4.173, 8.086, 7.17], [6.305, 3.947, 10.449], [3.883, 7.493, 8.664], [3.593, 0.827, 5.578], [7.839, 3.848, 10.053], [8.11, 0.712, 12.426], [6.46, 6.37, 14.159], [1.544, 5.079, 7.531], [6.196, 0.616, 5.663], [9.691, 5.674, 13.424], [1.341, 9.259, 11.769], [10.343, 7.396, 10.246], [0.556, 6.672, 5.805], [9.028, 0.17, 10.05], [4.606, 6.353, 11.037], [10.387, 0.167, 5.93], [2.803, 8.039, 6.31], [2.924, 4.26, 7.301], [7.834, 0.958, 10.871], [10.269, 0.291, 7.541], [5.492, 2.74, 20.995], [8.904, 0.905, 21.447], [6.532, 4.475, 22.465], [2.98, 10.034, 17.674], [2.258, 6.221, 23.442], [5.51, 6.204, 20.88], [3.334, 1.121, 19.844], [1.957, 6.332, 19.608], [9.973, 10.18, 15.925], [7.248, 2.671, 17.728], [2.38, 2.516, 17.593], [9.002, 7.867, 21.457], [9.943, 0.972, 23.219], [7.134, 2.886, 15.797], [5.182, 6.17, 16.957], [6.531, 0.974, 22.472], [8.729, 2.722, 23.566], [3.587, 7.973, 23.403], [7.42, 6.227, 21.846], [9.28, 0.976, 14.675], [9.357, 1.583, 17.345], [2.258, 9.718, 23.445], [4.508, 7.969, 21.502], [7.421, 2.724, 21.847], [2.251, 2.988, 19.661], [8.727, 6.217, 23.562], [8.069, 6.126, 19.907], [7.19, 0.687, 18.239], [8.099, 9.488, 19.873], [0.641, 0.514, 19.597], [9.944, 4.473, 23.207], [6.229, 0.253, 14.278], [4.472, 1.224, 13.438], [3.583, 0.971, 23.393], [0.506, 2.715, 22.503], [6.305, 0.61, 10.53], [7.421, 9.725, 21.85], [8.895, 4.414, 21.515], [3.013, 6.288, 21.555], [8.726, 9.719, 23.572], [0.505, 6.22, 22.506], [0.505, 9.718, 22.515], [6.53, 7.974, 22.474], [1.218, 4.468, 24.279], [4.496, 4.5, 21.524], [4.517, 0.998, 21.558], [7.625, 2.012, 14.052], [9.562, 4.496, 19.6], [6.68, 5.998, 18.226], [10.446, 6.139, 18.686], [9.943, 7.973, 23.215], [9.473, 7.826, 19.395], [3.585, 4.474, 23.391], [3.452, 7.989, 19.622], [8.231, 2.677, 19.749], [3.005, 9.698, 21.566], [9.544, 9.491, 17.937], [0.91, 8.169, 19.878], [7.278, 9.224, 17.769], [5.466, 9.755, 21.014], [1.217, 0.973, 24.288], [9.173, 0.736, 19.346], [1.13, 0.945, 16.146], [8.4, 3.562, 13.182], [3.142, 7.514, 15.33], [2.256, 2.72, 23.44], [1.216, 7.967, 24.287], [6.045, 7.945, 18.694], [2.248, 9.852, 19.64], [3.434, 4.567, 19.605], [10.449, 3.899, 15.876], [3.013, 2.828, 21.598], [2.558, 8.809, 13.599], [0.633, 9.358, 14.603], [2.876, 4.784, 15.916], [2.247, 6.686, 17.581], [5.815, 2.642, 13.33], [5.019, 4.478, 12.004], [7.422, 5.95, 15.38], [10.225, 0.106, 12.736], [4.804, 1.83, 16.703], [8.275, 7.303, 17.64], [4.889, 4.158, 15.986], [3.212, 1.004, 16.432], [7.171, 5.914, 12.738], [0.284, 3.035, 18.805], [0.467, 2.557, 16.952], [8.029, 9.309, 15.7], [1.021, 4.64, 20.383], [8.427, 4.512, 17.808], [4.173, 8.028, 17.427], [5.698, 9.296, 16.41], [9.334, 5.788, 16.218], [3.523, 10.437, 14.831]]}, "run_times": ["melt and quench of 2 cells with the learned potential PET-MAD, 64 runs (166 atoms): 3,038 to 5,411 s each on 4 vCPUs (AMD EPYC).", "r²SCAN relaxation, 128 runs (166 atoms): 117 to 782 s each on 16 vCPUs (AMD EPYC, Intel Xeon).", "HSE06 single point, 4 runs (166 atoms): 373 to 841 s each on 16 vCPUs (AMD EPYC, Intel Xeon)."]}